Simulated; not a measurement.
{"formula": "BaRh2Zn", "space_group": "R3m", "property": "relaxed structure and formation energy", "method": {"name": "r²SCAN", "program": "dft", "known_error": "On alloys and other crystals with few anions or none in our tests, it missed measured formation enthalpies by 0.05 eV per atom and volumes by 1.5% on average. Its competing phases and elements may have used any of our builds. Put on one zero, their energies agreed within 0.13 meV per atom in nine of ten, but about one magnetic run in fifty ended in another state."}, "notes": ["A learned potential took the relaxation's first steps, and DFT finished it. No distortion of lower symmetry was looked for, except any that an order of spins or orbitals brings, so the crystal may be unstable against one.", "The hull is built from a list of measured and predicted phases of these elements, in the same method. Most of those were relaxed by a learned potential and then loosely by DFT, which in a few left the potential's cell as it was.", "In our tests the cohesive energies of 22 transition metals missed by 0.4 eV per atom on average, and a compound carries its elements' errors in proportion.", "The states at the Fermi level are averaged over about 0.1 eV.", "A label such as Rh1 counts that element's sites, in the structure's order.", "The formation energy is relative to bcc Ba, fcc Rh and hcp Zn."], "caution": "Some of these results are doubtful; see the notes after them.", "values": {"formation_energy_eV_per_atom": -0.324, "energy_above_hull_meV_per_atom": 33, "cohesive_energy_eV_per_atom": 3.92, "band_gap_eV": 0.0, "states_at_fermi_level_per_eV_per_atom": 0.85, "unenhanced_sommerfeld_coefficient_mJ_per_K2_per_mol_of_atoms": 2.0, "density_g_per_cm3": 7.29, "volume_Å3_per_atom": 23.27, "magnetic_order": "ferromagnetic", "kind_of_order_is_decided_in_this_method": false, "net_moment_μB_per_formula_unit": 0.36, "dimensions_of_bonding": 3, "is_polar": true, "nearest_neighbours_Å": {"Rh–Rh": 2.55, "Rh–Zn": 2.57, "Ba–Rh": 3.04}, "neighbours": {"Ba": "10 Rh (1 at 3.04 and 9 at 3.57 to 3.83 Å) and 4 Zn (1 at 3.08 and 3 at 3.54 Å)", "Rh1": "3 Rh at 2.55 Å, 3 Zn at 2.61 Å and 4 Ba (1 at 3.04 and 3 at 3.57 Å)", "Rh2": "3 Rh at 2.55 Å, 3 Zn at 2.57 Å and 6 Ba (3 at 3.69 and 3 at 3.83 Å)", "Zn": "6 Rh (3 at 2.57 and 3 at 2.61 Å) and 4 Ba (1 at 3.08 and 3 at 3.54 Å)"}, "lowest_mixture_of_other_formulas": [{"formula": "Ba2Rh3", "space_group": "Cmce", "share_of_atoms": 0.417, "formation_energy_eV_per_atom": -0.202, "structure_is_from": "OQMD"}, {"formula": "Ba3Rh4Zn4", "space_group": "I-43m", "share_of_atoms": 0.306, "formation_energy_eV_per_atom": -0.416, "structure_is_from": "OQMD"}, {"formula": "RhZn", "space_group": "Pm-3m", "share_of_atoms": 0.278, "formation_energy_eV_per_atom": -0.436, "structure_is_from": "the Materials Project"}], "energy_above_that_mixture_meV_per_atom": 9}, "structure": {"cell": {"a": 4.404, "c": 16.63}, "sites": [["Ba", "3a", 0, 0, 0], ["Rh", "3a", 0, 0, 0.1828], ["Rh", "3a", 0, 0, 0.5057], ["Zn", "3a", 0, 0, 0.8148]], "relaxed_in": "r²SCAN", "before_relaxation": {"source": "a calculated one from the Alexandria database", "space_group": "R3m", "cell": {"a": 4.449, "c": 16.737}, "sites": [["Ba", "3a", 0, 0, 0], ["Rh", "3a", 0, 0, 0.1861], ["Rh", "3a", 0, 0, 0.508], ["Zn", "3a", 0, 0, 0.814]]}}, "notes_on_the_results": {"notes": ["The crystal lies 33 meV per atom above another structure of this formula, one from Alexandria in space group R-3m. That structure has a formation energy of −0.356 eV per atom and 23.5 Å³ per atom, and is listed with 4 atoms in its primitive cell. On its own mesh of k-points, that structure's gap is zero in r²SCAN.", "The magnetic order is undecided, since the lowest states are too close to rank with confidence. DFT often gives a metal weak moments that the real one lacks, so this one's may not be real."]}, "run_times": {"relaxation_and_ground_state": ["The learned potential PET-MAD, first guess at the structure, which DFT may not use (4 atoms): 10 s on 4 vCPUs (Intel Xeon).", "r²SCAN single point, 9 runs: from 7 s (4 atoms, 320 k-points, light settings) to 31 s (8 atoms, 160 k-points, spin-polarised, light settings) on 4 vCPUs (AMD EPYC), summing to 2.2 min.", "r²SCAN single point, 3 runs (8 atoms, spin-polarised): from 10 s (256 k-points, light settings) to 17 s (1,352 k-points) on 16 vCPUs (AMD EPYC), summing to 41 s.", "r²SCAN relaxation, 3 runs (4 atoms, spin-polarised): from 9 s (500 k-points, 5 steps) to 34 s (2,704 k-points, 5 steps) on 16 vCPUs (AMD EPYC), summing to 73 s.", "r²SCAN single point with band energies (4 atoms, 2,704 k-points, bands at 264 k-points, spin-polarised): 27 s on 16 vCPUs (AMD EPYC).", "Together these used 47 vCPU-minutes."]}}